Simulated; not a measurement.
{"formula": "YMgAl3", "space_group": "Cmcm", "property": "Bader charges", "method": {"name": "r²SCAN, with Bader's analysis of the density", "program": "our DFT code", "known_error": "In our tests on over 100 crystals, our DFT code's and VASP's mean charges of an element differed by 0.01 e in the median, and by about 0.3 e at most, in perchlorates, where our DFT code's match a calculation with all the electrons."}, "notes": ["Sites are numbered by element in the order of the structure's list, and are given only where an element's atoms differ by 0.05 e or more.", "A Bader charge is not an oxidation state: in a salt it's usually smaller, and in an alloy it also counts how the atoms share the space.", "Our own script averages the atoms' charges, and gives any maximum of the density on a bond between two like atoms of a non-metal or metalloid to those atoms.", "Electrons between the atoms, as in an electride, count as an atom's unless the density has a maximum there."], "values": {"mean_charges_e": {"Y": 1.41, "Mg": 1.49, "Al": -0.96}, "charges_of_unlike_sites_e": {"Al1": -0.85, "Al2": -0.69, "Al3": -1.35}, "mean_basin_volumes_Å3": {"Y": 16.6, "Mg": 7.6, "Al": 26.3}}, "structure": {"cell": {"a": 3.472, "b": 26.588, "c": 4.471}, "sites": [["Y", "4c", 0, 0.0744, 0.25], ["Mg", "4c", 0, 0.7851, 0.25], ["Al", "4c", 0, 0.3756, 0.25], ["Al", "4c", 0, 0.4752, 0.25], ["Al", "4c", 0, 0.6776, 0.25]], "relaxed_in": "r²SCAN", "starting_structure": "a calculated one from the Alexandria database"}, "ground_state": {"method": "r²SCAN", "program": "our DFT code", "energy_above_hull_meV_per_atom": 82, "magnetic_order": "none"}, "run_times": {"this_property": ["Our DFT code, r²SCAN single point with Bader charges (10 atoms, 540 k-points): 7 s on 16 vCPUs (AMD EPYC)."]}}